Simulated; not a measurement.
{"formula": "ScMnAu4", "space_group": "P4/mmm", "property": "magnetic ground state among collinear orders", "method": {"name": "r²SCAN", "program": "dft", "known_error": "On metals of V to Ni other than oxides and halides in our tests, it told rightly whether a magnet has a net moment or is an antiferromagnet in 82 of 96, made strong magnets' net moments 14% too large on average, and gave moments to 13 of 22 that have no magnetic order. Its competing phases and elements may have used any of our builds. Put on one zero, their energies agreed within 0.13 meV per atom in nine of ten, but about one magnetic run in fifty ended in another state."}, "notes": ["The moments are spins alone, and a site's is that within a sphere whose radius is about 0.4 of its atom's shortest bond.", "The values with spin–orbit coupling rest on a further run, with no atom moved and the spins started along c. All the others leave it out.", "Plain r²SCAN's moments in the antiferromagnetic metals that we tested were about right where the measured ones are large, but 1 to 2 μB too high where those are about 2 μB or less. Plain r²SCAN also gives moments, small or large, to many metals that have no magnetic order."], "caution": "Some of these results are doubtful; see the notes after them.", "structure": {"cell": {"a": 3.497, "c": 8.646}, "sites": [["Sc", "1a", 0, 0, 0], ["Mn", "1d", 0.5, 0.5, 0.5], ["Au", "2g", 0, 0, 0.3403], ["Au", "2h", 0.5, 0.5, 0.1681]], "relaxed_in": "r²SCAN", "starting_structure": "a calculated one from the Open Quantum Materials Database"}, "values": {"magnetic_order": "antiferromagnetic", "kind_of_order_is_decided_in_this_method": true, "net_moment_μB_per_formula_unit": 0.0, "site_moments_μB": {"Mn": [4.21, -4.21]}, "with_spin_orbit": {"sizes_of_spin_moments_μB": {"Mn": 4.21}}, "without_it_on_the_same_k_points": {"sizes_of_spin_moments_μB": {"Mn": 4.23}}, "list_of_orders": [{"order": "spins opposed in none of the Mn–Mn pairs at 3.48 Å and half at 8.71 Å", "energy_meV_per_magnetic_atom": -8.7}, {"order": "the ground state's order (spins opposed in none of the Mn–Mn pairs at 3.48 Å and all at 8.71 Å)", "energy_meV_per_magnetic_atom": -7.9}, {"order": "parallel spins", "energy_meV_per_magnetic_atom": 0}, {"order": "spins opposed in 1/4 of the Mn–Mn pairs at 3.48 Å and all at 8.71 Å", "energy_meV_per_magnetic_atom": 84}, {"order": "spins opposed in all of the Mn–Mn pairs at 3.48 Å and all at 8.71 Å", "energy_meV_per_magnetic_atom": 148}]}, "ground_state": {"method": "r²SCAN", "program": "dft", "energy_above_hull_meV_per_atom": 18}, "notes_on_the_results": {"notes": ["By their coarse meshes of k-points, the list's energies can be several meV off.", "Spins are parallel out to 7.82 Å, and opposed in all of the Mn–Mn pairs at 8.65 Å and in all at 9.33 Å. The spins form alternating (001) layers, 8.6 Å apart.", "This is the lowest state found from nine collinear starts. The list's distances and energies, per Mn, are from rougher runs with fewer k-points, on the structure relaxed from parallel spins. With the two compared states relaxed and with the full k-points, this state lies 12.6 meV per Mn below parallel spins. The order that is lowest in the list has no final run to set against this one, so the pattern of the opposed spins is in doubt. The list leaves out further states, from +97 up."]}}